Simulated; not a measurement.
{"formula": "Ag2BiSbTe4", "space_group": "P2/m", "property": "electric field gradients and quadrupole couplings", "method": {"name": "r²SCAN+rVV10", "program": "dft", "known_error": "In our tests on 74 crystals, 83 quadrupole couplings of various elements lay typically 10% from the measured ones, and within 25% four times in five, though small ones can be far off."}, "notes": ["Spin–orbit coupling is left out, which can move the gradients at and beside Bi, Sb and Te. In our tests it moved some heavy elements' by next to nothing, and Bi's in Bi₂Se₃ by over half.", "The remaining notes are on the crystal's structure and ground state.", "r²SCAN+rVV10 puts Cu's and Ag's filled d levels too high, so such a compound's gap is typically 0.6 to 1.1 eV too narrow, and can close."], "caution": "Some of these results are doubtful; see the notes after them.", "structure": {"cell": {"a": 7.376, "b": 4.357, "c": 7.538, "beta": 109.93}, "sites": [["Ag", "1a", 0, 0, 0], ["Ag", "1f", 0, 0.5, 0.5], ["Bi", "1e", 0.5, 0.5, 0], ["Sb", "1g", 0.5, 0, 0.5], ["Te", "2m", 0.2339, 0, 0.7407], ["Te", "2n", 0.2363, 0.5, 0.2494]], "relaxed_in": "r²SCAN+rVV10", "starting_structure": "a calculated one from the Alexandria database"}, "values": {"sites": null}, "ground_state": {"method": "r²SCAN+rVV10", "program": "dft", "energy_above_hull_meV_per_atom": 16, "magnetic_order": "none"}, "notes_on_the_results": {"notes": ["The gradients are for atoms at rest. Vzz is the tensor's principal value of largest size, in 10²¹ V/m², and η its asymmetry. C_Q is the size of eQVzz/h, for ²⁰⁹Bi, which has spin 9/2 and Q = −422 mb (arXiv:2503.19488). A site's number counts its element's sites in the structure's order. None is given as a value, since a gradient at Bi didn't settle.", "The gradient at Bi didn't settle, since its Vzz of about +1.04 changes by 0.29 on a coarser mesh of k-points.", "Vzz at other sites: Ag1 +0.65, Ag2 +0.56, Sb −0.51, Te1 +4.45, Te2 −4.27. Vzz at Sb is unsure, since it changes much with the k-points.", "At another element's site that isn't called unsure, a coarser mesh of k-points may change the gradient by up to a quarter, or by 0.04 × 10²¹ V/m² where it is small."]}, "run_times": {"this_property": ["r²SCAN+rVV10 single point with electric field gradients, 2 runs (8 atoms, 800 eV cutoff): 66 s (864 k-points) and 2.1 min (1,760 k-points) on 16 vCPUs (AMD EPYC)."]}}